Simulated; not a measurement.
{"formula": "Mg3Ir4Ga4", "space_group": "Immm", "property": "relaxed structure and formation energy", "method": {"name": "r²SCAN", "program": "our DFT code", "known_error": "On alloys and other crystals with few anions or none in our tests, it missed measured formation enthalpies by 0.05 eV per atom and volumes by 1.5% on average. Its competing phases and elements may have used any of our builds. Put on one zero, their energies agreed within 0.13 meV per atom in nine of ten, but about one magnetic run in fifty ended in another state."}, "notes": ["A learned potential took the relaxation's first steps, and DFT finished it. No distortion of lower symmetry was looked for, except any that an order of spins or orbitals brings, so the crystal may be unstable against one.", "The values with spin–orbit coupling rest on a further run, with no atom moved. All the others leave it out. In our tests on six compounds, our DFT code and VASP differed by 0.01 eV per atom on average in the coupling's effect on the formation energy.", "The hull is built from a list of measured and predicted phases of these elements, in the same method. Most of those were relaxed by a learned potential and then loosely by DFT, which in a few left the potential's cell as it was.", "In our tests the cohesive energies of 22 transition metals missed by 0.4 eV per atom on average, and a compound carries its elements' errors in proportion.", "The states at the Fermi level are averaged over about 0.1 eV.", "A label such as Mg1 counts that element's sites, in the structure's order.", "The formation energy is relative to hcp Mg, fcc Ir and α-Ga.", "Our list of phases has no other structure of this formula, so none was compared."], "values": {"formation_energy_eV_per_atom": -0.442, "energy_above_hull_meV_per_atom": 86, "cohesive_energy_eV_per_atom": 4.53, "band_gap_eV": 0.0, "states_at_fermi_level_per_eV_per_atom": 0.33, "unenhanced_sommerfeld_coefficient_mJ_per_K2_per_mol_of_atoms": 0.78, "density_g_per_cm3": 10.59, "volume_Å3_per_atom": 15.98, "magnetic_order": "none", "formation_energy_with_spin_orbit_eV_per_atom": -0.421, "band_gap_with_spin_orbit_eV": 0.0, "states_at_fermi_level_with_spin_orbit_per_eV_per_atom": 0.36, "dimensions_of_bonding": 3, "is_polar": false, "nearest_neighbours_Å": {"Ir–Ga": 2.46, "Mg–Ir": 2.7}, "neighbours": {"Mg1": "4 Ir at 2.70 Å, 2 Mg at 3.02 Å and 8 Ga at 3.23 Å", "Mg2": "6 Ir at 2.71 Å, 3 Mg (1 at 2.87 and 2 at 3.02 Å) and 4 Ga at 2.98 Å", "Ir1": "2 Ga at 2.46 Å, 6 Mg (2 at 2.70 and 4 at 2.71 Å) and 2 Ir at 3.02 Å", "Ir2": "6 Ga (4 at 2.53 and 2 at 2.72 Å), 2 Mg at 2.71 Å and 2 Ir at 3.02 Å", "Ga": "4 Ir (1 at 2.46, 2 at 2.53 and 1 at 2.72 Å), 4 Mg (2 at 2.98 and 2 at 3.23 Å) and 5 Ga (2 at 3.02, 2 at 3.08 and 1 at 3.18 Å)"}, "lowest_mixture_of_other_formulas": [{"formula": "MgIr4Ga3", "space_group": "R-3m", "share_of_atoms": 0.455, "formation_energy_eV_per_atom": -0.534, "structure_is_by_analogy": true}, {"formula": "Mg3Ir2Ga3", "space_group": "P3m1", "share_of_atoms": 0.455, "formation_energy_eV_per_atom": -0.528, "structure_is_from": "our own calculations"}, {"formula": "Mg2IrGa", "space_group": "P6_3/mmc", "share_of_atoms": 0.091, "formation_energy_eV_per_atom": -0.508, "structure_is_from": "Alexandria"}], "energy_above_that_mixture_meV_per_atom": 86}, "structure": {"cell": {"a": 3.019, "b": 7.965, "c": 14.62}, "sites": [["Mg", "2a", 0, 0, 0], ["Mg", "4j", 0.5, 0, 0.4019], ["Ir", "4h", 0, 0.2182, 0.5], ["Ir", "4i", 0, 0, 0.2483], ["Ga", "8l", 0, 0.3003, 0.3375]], "relaxed_in": "r²SCAN", "before_relaxation": {"source": "a calculated one from the Alexandria database", "space_group": "Immm", "cell": {"a": 3.034, "b": 8.03, "c": 14.844}, "sites": [["Mg", "2a", 0, 0, 0], ["Mg", "4j", 0.5, 0, 0.4025], ["Ir", "4h", 0, 0.2194, 0.5], ["Ir", "4i", 0, 0, 0.2492], ["Ga", "8l", 0, 0.3002, 0.338]]}}, "notes_on_the_results": {"notes": ["No lower state came from starting with parallel spins."]}, "run_times": {"relaxation_and_ground_state": ["The learned potential PET-MAD, first guess at the structure, which DFT may not use (11 atoms): 9 s on 4 vCPUs (AMD EPYC).", "Our DFT code, r²SCAN single point, 5 runs (11 atoms): from 7 s (192 k-points, light settings) to 15 s (540 k-points) on 4 vCPUs (AMD EPYC), summing to 55 s.", "Our DFT code, r²SCAN relaxation (11 atoms, 225 k-points, 6 steps): 8 s on 16 vCPUs (AMD EPYC).", "Our DFT code, r²SCAN single point with band energies (11 atoms, 320 k-points, bands at 233 k-points): 12 s on 16 vCPUs (AMD EPYC).", "Our DFT code, r²SCAN single point with density of states (11 atoms, 96 k-points, 768-point k-mesh for the density of states): 8 s on 16 vCPUs (AMD EPYC).", "Our DFT code, r²SCAN+SOC single point with density of states (11 atoms, 96 k-points, 768-point k-mesh for the density of states): 24 s on 16 vCPUs (AMD EPYC).", "Together these used 18 vCPU-minutes."]}}